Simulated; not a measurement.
{"series": "The ions of RuF₃₋ₙ(OH)ₙ, in the gas", "what_changes": "the number of F ligands that OH replaces, n", "about": "These values are gathered from the members' own records, and the series may have further members that aren't given here. A pair of members is compared in the methods that have both. The methods disagree on it if two put it in opposite orders, each by more than any stated margin, and it's otherwise too close to tell if one is within that margin. Signs are counted likewise. A percentage is null where the mean size is within the margin. Agreement between methods doesn't show that they're right.", "quantities": [{"quantity": "the vertical ionisation energy, in eV", "methods_and_checks": ["Single points in PySCF, in a triple-zeta basis with diffuse functions (quadruple zeta for CCSD(T)), on ωB97X-D3(BJ) structures, with a shared spin–orbit shift and, unless the value is vertical, zero-point energy. A member may never have been made. The check that follows covers only the members that are marked as within it. On 24 measured vertical ionisation energies of transition metals' compounds (d⁰ and d¹⁰ halides and oxides, metallocenes and two carbonyls), ωB97M-V is off by a mean of 0.22 eV (2.3%), which passes the limit of 5% that was set beforehand, as do its trends."], "members": [{"member": "RuF3", "ωB97M-V": 11.12, "PBE0-D3(BJ)": 10.87, "r²SCAN-D4": 10.43, "B2GP-PLYP-D3(BJ)": 10.84, "CCSD(T)": 10.9}, {"member": "RuF2(OH)", "note": "In the reference determinant of CCSD(T), RuF2(OH)⁺ at the neutral's structure is a mixture of spins (⟨S²⟩ is 2.58, against 2.00 for a pure triplet), which makes CCSD(T) and B2GP-PLYP-D3(BJ) less sure.", "ωB97M-V": 10.41, "PBE0-D3(BJ)": 10.27, "r²SCAN-D4": 9.88, "B2GP-PLYP-D3(BJ)": 10.99, "CCSD(T)": 10.42}, {"member": "Ru(OH)3", "ωB97M-V": 8.93, "PBE0-D3(BJ)": 8.68, "r²SCAN-D4": 8.36, "B2GP-PLYP-D3(BJ)": 8.62, "CCSD(T)": 8.72}], "agreement": {"margin": 0.05, "all methods": {"on_each_member's_sign": {"agree": 3, "disagree": 0}, "on_each_pair's_order": {"agree": 2, "disagree": 1}}, "PBE0-D3(BJ) against ωB97M-V": {"on_each_member's_sign": {"agree": 3, "disagree": 0}, "on_each_pair's_order": {"agree": 3, "disagree": 0}, "mean_difference": -0.213, "mean_absolute_difference_as_percent_of_the_mean_size": 2.1, "mean_absolute_difference_in_changes_between_members_as_percent_of_their_mean_size": 5.0}, "r²SCAN-D4 against ωB97M-V": {"on_each_member's_sign": {"agree": 3, "disagree": 0}, "on_each_pair's_order": {"agree": 3, "disagree": 0}, "mean_difference": -0.597, "mean_absolute_difference_as_percent_of_the_mean_size": 5.9, "mean_absolute_difference_in_changes_between_members_as_percent_of_their_mean_size": 7.3}, "B2GP-PLYP-D3(BJ) against ωB97M-V": {"on_each_member's_sign": {"agree": 3, "disagree": 0}, "on_each_pair's_order": {"agree": 2, "disagree": 1}, "mean_difference": -0.00333, "mean_absolute_difference_as_percent_of_the_mean_size": 3.8, "mean_absolute_difference_in_changes_between_members_as_percent_of_their_mean_size": 40.6}, "CCSD(T) against ωB97M-V": {"on_each_member's_sign": {"agree": 3, "disagree": 0}, "on_each_pair's_order": {"agree": 3, "disagree": 0}, "mean_difference": -0.14, "mean_absolute_difference_as_percent_of_the_mean_size": 1.4, "mean_absolute_difference_in_changes_between_members_as_percent_of_their_mean_size": 10.5}}}, {"quantity": "the adiabatic ionisation energy, in eV", "methods_and_checks": ["Single points in PySCF, in a triple-zeta basis with diffuse functions (quadruple zeta for CCSD(T)), on ωB97X-D3(BJ) structures, with a shared spin–orbit shift and, unless the value is vertical, zero-point energy. A member may never have been made. Each ion has the lowest form that any start reached. Other isomers weren't searched for, and may lie lower. The check that follows covers only the members that are marked as within it. On 23 measured adiabatic ionisation energies of transition metals' compounds (small oxides, carbonyls, Cp compounds and three monofluorides), ωB97M-V is off by a mean of 0.22 eV (2.9%), which passes the limit of 5% that was set beforehand, as do its trends."], "members": [{"member": "RuF3", "note": "The methods disagree on the spin of RuF3⁺: the quintet is lower in PBE0-D3(BJ) and r²SCAN-D4, by up to 0.10 eV. The relaxed RuF3⁺ is taken as the triplet in every method.", "ωB97M-V": 10.71, "PBE0-D3(BJ)": 10.6, "r²SCAN-D4": 10.34, "B2GP-PLYP-D3(BJ)": 10.59, "CCSD(T)": 10.69}, {"member": "RuF2(OH)", "ωB97M-V": 9.8, "PBE0-D3(BJ)": 9.68, "r²SCAN-D4": 9.43, "B2GP-PLYP-D3(BJ)": 9.64, "CCSD(T)": 9.75}, {"member": "Ru(OH)3", "ωB97M-V": 8.6, "PBE0-D3(BJ)": 8.39, "r²SCAN-D4": 8.15, "B2GP-PLYP-D3(BJ)": 8.39, "CCSD(T)": 8.5}], "agreement": {"margin": 0.05, "all methods": {"on_each_member's_sign": {"agree": 3, "disagree": 0}, "on_each_pair's_order": {"agree": 3, "disagree": 0}}, "PBE0-D3(BJ) against ωB97M-V": {"on_each_member's_sign": {"agree": 3, "disagree": 0}, "on_each_pair's_order": {"agree": 3, "disagree": 0}, "mean_difference": -0.147, "mean_absolute_difference_as_percent_of_the_mean_size": 1.5, "mean_absolute_difference_in_changes_between_members_as_percent_of_their_mean_size": 4.7}, "r²SCAN-D4 against ωB97M-V": {"on_each_member's_sign": {"agree": 3, "disagree": 0}, "on_each_pair's_order": {"agree": 3, "disagree": 0}, "mean_difference": -0.397, "mean_absolute_difference_as_percent_of_the_mean_size": 4.1, "mean_absolute_difference_in_changes_between_members_as_percent_of_their_mean_size": 3.8}, "B2GP-PLYP-D3(BJ) against ωB97M-V": {"on_each_member's_sign": {"agree": 3, "disagree": 0}, "on_each_pair's_order": {"agree": 3, "disagree": 0}, "mean_difference": -0.163, "mean_absolute_difference_as_percent_of_the_mean_size": 1.7, "mean_absolute_difference_in_changes_between_members_as_percent_of_their_mean_size": 4.3}, "CCSD(T) against ωB97M-V": {"on_each_member's_sign": {"agree": 3, "disagree": 0}, "on_each_pair's_order": {"agree": 3, "disagree": 0}, "mean_difference": -0.0567, "mean_absolute_difference_as_percent_of_the_mean_size": 0.6, "mean_absolute_difference_in_changes_between_members_as_percent_of_their_mean_size": 3.8}}}, {"quantity": "the adiabatic electron affinity, in eV", "methods_and_checks": ["Single points in PySCF, in a triple-zeta basis with diffuse functions (quadruple zeta for CCSD(T)), on ωB97X-D3(BJ) structures, with a shared spin–orbit shift and, unless the value is vertical, zero-point energy. A member may never have been made. Each ion has the lowest form that any start reached. Other isomers weren't searched for, and may lie lower. The check that follows covers only the members that are marked as within it. On 36 measured adiabatic electron affinities of transition metals' compounds (mostly oxides and carbonyls, with only two halides), ωB97M-V is off by a mean of 0.20 eV (9.8%), which passes the limit of 12% that was set beforehand, as do its trends."], "members": [{"member": "RuF3", "ωB97M-V": 2.99, "PBE0-D3(BJ)": 2.79, "r²SCAN-D4": 2.67, "B2GP-PLYP-D3(BJ)": 3.02, "CCSD(T)": 3.11}, {"member": "RuF2(OH)", "note": "The triplet of RuF2(OH)⁻ lies too close to its quintet to be sure of its spin.", "ωB97M-V": 2.42, "PBE0-D3(BJ)": 2.23, "r²SCAN-D4": 2.14, "B2GP-PLYP-D3(BJ)": 2.41, "CCSD(T)": 2.52}, {"member": "Ru(OH)3", "note": "The triplet of Ru(OH)3⁻ lies too close to its singlet to be sure of its spin.", "ωB97M-V": 1.37, "PBE0-D3(BJ)": 1.25, "r²SCAN-D4": 1.23, "B2GP-PLYP-D3(BJ)": 1.44, "CCSD(T)": 1.55}], "agreement": {"margin": 0.05, "all methods": {"on_each_member's_sign": {"agree": 3, "disagree": 0}, "on_each_pair's_order": {"agree": 3, "disagree": 0}}, "PBE0-D3(BJ) against ωB97M-V": {"on_each_member's_sign": {"agree": 3, "disagree": 0}, "on_each_pair's_order": {"agree": 3, "disagree": 0}, "mean_difference": -0.17, "mean_absolute_difference_as_percent_of_the_mean_size": 7.5, "mean_absolute_difference_in_changes_between_members_as_percent_of_their_mean_size": 4.9}, "r²SCAN-D4 against ωB97M-V": {"on_each_member's_sign": {"agree": 3, "disagree": 0}, "on_each_pair's_order": {"agree": 3, "disagree": 0}, "mean_difference": -0.247, "mean_absolute_difference_as_percent_of_the_mean_size": 10.9, "mean_absolute_difference_in_changes_between_members_as_percent_of_their_mean_size": 11.1}, "B2GP-PLYP-D3(BJ) against ωB97M-V": {"on_each_member's_sign": {"agree": 3, "disagree": 0}, "on_each_pair's_order": {"agree": 3, "disagree": 0}, "mean_difference": 0.03, "mean_absolute_difference_as_percent_of_the_mean_size": 1.6, "mean_absolute_difference_in_changes_between_members_as_percent_of_their_mean_size": 4.9}, "CCSD(T) against ωB97M-V": {"on_each_member's_sign": {"agree": 3, "disagree": 0}, "on_each_pair's_order": {"agree": 3, "disagree": 0}, "mean_difference": 0.133, "mean_absolute_difference_as_percent_of_the_mean_size": 5.9, "mean_absolute_difference_in_changes_between_members_as_percent_of_their_mean_size": 4.9}}}, {"quantity": "the peak of the total cross section for ionisation by electrons, in Å²", "methods_and_checks": ["The binary-encounter-Bethe (BEB) model, on PySCF's Hartree–Fock orbitals with its threshold moved to DFT's ionisation energy, or on G₀W₀'s levels from ωB97X-D3(BJ). Both have core potentials beyond Ne. On 1 measured peak cross section of a transition metal's compound, BEB on Hartree–Fock's levels is off by 0.30 Å² (2.0%), but that is too few to judge."], "members": [{"member": "RuF3", "BEB on Hartree–Fock's levels": 6.84, "BEB on G₀W₀'s levels": 8.69}, {"member": "RuF2(OH)", "BEB on Hartree–Fock's levels": 7.76, "BEB on G₀W₀'s levels": 9.79}, {"member": "Ru(OH)3", "BEB on Hartree–Fock's levels": 10.1, "BEB on G₀W₀'s levels": 12.5}], "agreement": {"BEB on G₀W₀'s levels against BEB on Hartree–Fock's levels": {"on_each_member's_sign": {"agree": 3, "disagree": 0}, "on_each_pair's_order": {"agree": 3, "disagree": 0}, "mean_difference": 2.09, "mean_absolute_difference_as_percent_of_the_mean_size": 25.4, "mean_absolute_difference_in_changes_between_members_as_percent_of_their_mean_size": 16.9}}}, {"quantity": "the mean static electronic polarisability, in Å³", "methods_and_checks": ["ωB97M-V without its VV10 term, in PySCF, with all electrons in x2c-TZVPPall and diffuse functions. The polarisability is the electronic part alone, from the dipole in small static fields. The check that follows covers only the members that are marked as within it. On 16 measured polarisabilities (of hydrides, halides, three metallocenes and OsO4), ωB97M-V is off by a mean of 0.31 Å³ (3.6%), which passes the limit of 6% that was set beforehand, as do its trends."], "members": [{"member": "RuF3", "ωB97M-V": 5.25}, {"member": "RuF2(OH)", "ωB97M-V": 6.03}, {"member": "Ru(OH)3", "ωB97M-V": 7.71}]}]}